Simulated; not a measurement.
{"formula": "IrS2", "space_group": "P-1", "property": "orbital make-up of the electronic states", "method": {"name": "r²SCAN+rVV10, with Löwdin's projections of the states", "program": "our DFT code", "known_error": "In our tests on 61 crystals, our DFT code and VASP agreed within 0.05 eV on a centre and 1 point on a share nine times in ten, but another choice of orbitals often changes a share by 10 to 60% of itself, and typically moves a centre by 0.1 eV, or by 0.3 for an early metal's d and 0.7 for a metal's p."}, "notes": ["Our DFT code projects the states on free atoms' orbitals, made orthogonal by Löwdin's method, and our own script averages over energy, so counts and shares are approximate.", "A shell's centre is the mean energy of the middle 80% of its filled states, over all its element's atoms, and its marks are the means around their 10% and 90% points. Its count includes its share of the bonds, so a formally empty shell has one too.", "Energies are from the Fermi level, and states are counted down to −12 eV, or −17 for S 3p. A shell may have gaps between its marks, so its centre is a mean and needn't be a level. Weight in a distant band can pull a mark far out, and the centre too.", "Densities of states are of both spins, and are converged to about 5%, except beside narrow peaks and in dips. Those at the Fermi level are averaged over about 0.1 eV, so beside a steep edge they take in its tail.", "The rest of the states lies in shells that aren't named, such as most elements' outer s, or in no orbital, as between the atoms. Most metals' empty p shells aren't projected on, so their neighbours' counts and shares take in part of that weight.", "These states are calculated without spin–orbit coupling, which would split Ir 5d.", "The remaining notes are on the crystal's structure and ground state.", "The ground state's two gaps alone don't show whether spin–orbit coupling has inverted the bands."], "caution": "The crystal's structure or ground state is in some doubt; see the notes after the results.", "values": {"filled_shells": {"Ir 5d": {"electrons_per_atom": 7.4, "centre_eV": -3.91, "lower_mark_eV": -6.7, "upper_mark_eV": -1.4}, "S 3p": {"electrons_per_atom": 4.3, "centre_eV": -4.33, "lower_mark_eV": -7.2, "upper_mark_eV": -1.3}}, "states_at_the_fermi_level_per_eV_per_atom": 0.023, "mean_states_per_eV_per_atom_in_ranges_from_the_fermi_level": {"−1.5 to 0 eV": 0.43, "−0.3 to 0 eV": 0.076, "0 to 0.3 eV": 0.056, "0 to 1.5 eV": 0.34}, "shares_at_the_fermi_level_percent": {"S 3p": 48, "Ir 5d": 48, "the rest": 4}, "states_at_the_fermi_level_per_eV_per_atom_of_its_element": {"Ir 5d": 0.033, "S 3p": 0.017}}, "structure": {"cell": {"a": 3.57, "b": 5.738, "c": 6.081, "alpha": 116.24, "beta": 102.2, "gamma": 96.04}, "sites": [["Ir", "2i", 0.1916, 0.2172, 0.4877], ["S", "2i", 0.1694, 0.4821, 0.2775], ["S", "2i", 0.4321, 0.0477, 0.7631]], "relaxed_in": "r²SCAN+rVV10", "starting_structure": "a calculated one from the Open Quantum Materials Database"}, "ground_state": {"method": "r²SCAN+rVV10", "program": "our DFT code", "energy_above_hull_meV_per_atom": 111, "magnetic_order": "none"}, "notes_on_the_results": {"notes": ["Within 1.5 eV of the Fermi level the density of states, per eV and atom and averaged over about 0.1 eV, is highest (0.86) at the lower end of that range. Within 1.5 eV of the Fermi level it is lowest (0.022) at +0.05 eV.", "The remaining notes are on the crystal's structure and ground state.", "The crystal lies 111 meV per atom above another structure of this formula, a measured one (COD 1538595) in space group Pnma.", "The ground state's bands, in r²SCAN+rVV10, touch or overlap only slightly, and that functional can close a real gap."]}, "run_times": {"this_property": ["Our DFT code, r²SCAN+rVV10 single point with density of states (6 atoms, 539 k-points, 3,211-point k-mesh for the density of states): 44 s on 16 vCPUs (Intel Xeon)."]}}